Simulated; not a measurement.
{"material": "amorphous Si₀.₈Al₀.₂O₀.₄₂N₀.₉₉ on GaN", "family": "amorphous insulators on GaN and silicon carbide", "design": {"channel": "GaN", "host": "Si", "guest": "Al", "share": 0.2, "nitrogen": 0.7}, "what": "one cell of amorphous Si₀.₈Al₀.₂O₀.₄₂N₀.₉₉", "formula": "Al11N53O23Si43", "method": "Quenched from the melt with the learned potential PET-MAD, which also gave the vibrations, and relaxed with its cell in r²SCAN (our DFT code). The gap with vibrations is from one snapshot, so its difference from the gap at rest is noisy. A gap is at Γ. It passes over one filled level for every 20 anions, and up to as many empty ones that are spread over fewer than ten atoms. The optical permittivity is from r²SCAN in VASP.", "check_against_measurements": {"summary": "Barriers for holes were compared with 18 photoemission values from three groups, mostly of simple oxides on GaN. A change of insulator within one group's values was 0.63 eV off, against 1.03 eV for predicting no change, but among the metal oxides alone it was hardly better than predicting no change. Barriers for electrons failed the same check (1.6 eV off, no better than no change), and oxynitrides, the interface's own dipole and the other properties are unchecked.", "properties": {"barrier for holes": {"bar": "missed, with an error in a change of 0.63 eV, where 0.5 was allowed and predicting no change gives 1.03", "least_change_taken_as_resolved": "0.65 eV"}}, "failed": {"barrier for electrons": "an error in a change of 1.63 eV, against a bar of 0.50 and 1.60 for predicting no change"}}, "known_limit": "Against 12 measured cases on GaN and SiC, ten of this method's conduction edges were within about 0.8 eV, as often high as low. MgO's was about 3 eV too low, and that of an oxide of Al and Ti 1.5 eV too high. So a change in the barrier for electrons between insulators was no better than predicting none.", "caveats": ["By our own rule, a cell is partly crystallised if its cations' strongest Bragg peak is over half a perfect crystal's. Glassy ones have 0.15 to 0.4 of it, and some lie between.", "The hybrid's gaps of these glasses can miss those of real films by about 2 eV either way. Silica's is 9.9 eV against a measured 8.9 (Afanas'ev and Stesmans, 2000), and MgO's barriers on GaN are 2.3 eV for holes and 0.1 for electrons, against a measured 1.2 and 2.8 (Supardan and colleagues, 2019)."], "quench_ps": 13.8, "partly_crystallised": false, "density_g_cm3": 2.707, "optical_permittivity_zz": 3.295, "gap_ev": {"r2scan": 3.664, "hse06": 4.575, "dielectric_dependent_pbe0": 5.8, "dielectric_dependent_pbe0_with_vibrations": 5.667}, "cations": {"Al": {"anions_around": 4.091, "median_bond_angstrom": 1.874}, "Si": {"anions_around": 4.0, "median_bond_angstrom": 1.722}}, "largest_force_left_ev_angstrom": 0.038, "structure_from_learned_potential": {"lattice_angstrom": [[11.73, 0.0, 0.0], [0.0, 11.73, 0.0], [0.0, 0.0, 11.73]], "sites_fractional": [["N", 0.6784, 0.6823, 0.3494], ["N", 0.3691, 0.5656, 0.2762], ["Al", 0.6297, 0.6002, 0.4722], ["N", 0.9124, 0.5153, 0.0431], ["O", 0.725, 0.3424, 0.8105], ["Si", 0.3506, 0.1356, 0.5467], ["O", 0.9718, 0.3372, 0.9006], ["O", 0.4949, 0.8452, 0.5175], ["N", 0.5464, 0.465, 0.3553], ["Si", 0.5291, 0.9735, 0.555], ["N", 0.3897, 0.9895, 0.3026], ["Si", 0.1465, 0.0709, 0.0498], ["O", 0.4776, 0.6362, 0.4859], ["Si", 0.1759, 0.4283, 0.7662], ["O", 0.5701, 0.2268, 0.0353], ["Al", 0.8705, 0.2935, 0.7804], ["N", 0.9009, 0.3402, 0.6339], ["Si", 0.1688, 0.2492, 0.4187], ["Si", 0.9296, 0.0577, 0.1772], ["N", 0.9872, 0.0073, 0.3003], ["Si", 0.6181, 0.4453, 0.8084], ["Al", 0.2327, 0.5902, 0.9611], ["Al", 0.2111, 0.816, 0.0401], ["Al", 0.0421, 0.2914, 0.5934], ["O", 0.1989, 0.9161, 0.2893], ["N", 0.0902, 0.1595, 0.5072], ["Si", 0.5127, 0.5834, 0.0083], ["N", 0.1647, 0.5355, 0.6666], ["N", 0.0344, 0.1416, 0.1165], ["Si", 0.9732, 0.8861, 0.0008], ["Si", 0.3984, 0.3106, 0.7694], ["N", 0.5674, 0.589, 0.1469], ["N", 0.4633, 0.3697, 0.1419], ["N", 0.9106, 0.6901, 0.4641], ["N", 0.3874, 0.2675, 0.9145], ["N", 0.1188, 0.3013, 0.7395], ["O", 0.5692, 0.1339, 0.7966], ["N", 0.78, 0.7068, 0.136], ["Si", 0.4495, 0.0805, 0.7626], ["Si", 0.044, 0.6812, 0.1518], ["Si", 0.068, 0.2189, 0.8477], ["Si", 0.8568, 0.6565, 0.0222], ["N", 0.369, 0.1842, 0.6863], ["Si", 0.806, 0.253, 0.2794], ["O", 0.3752, 0.0402, 0.8724], ["Si", 0.4239, 0.1227, 0.357], ["Si", 0.1996, 0.6767, 0.7145], ["N", 0.7071, 0.7142, 0.5659], ["N", 0.7133, 0.4819, 0.5556], ["N", 0.3702, 0.5813, 0.0277], ["N", 0.3523, 0.8236, 0.107], ["O", 0.2083, 0.6943, 0.8535], ["N", 0.2883, 0.7982, 0.4627], ["O", 0.8848, 0.8297, 0.6444], ["Si", 0.291, 0.9316, 0.3968], ["Si", 0.0675, 0.8966, 0.3263], ["N", 0.5532, 0.4575, 0.9391], ["O", 0.1393, 0.26, 0.2819], ["O", 0.1291, 0.4859, 0.9027], ["O", 0.6688, 0.9733, 0.5607], ["Si", 0.0495, 0.2752, 0.1793], ["N", 0.1703, 0.1551, 0.9288], ["Si", 0.4877, 0.3368, 0.9985], ["N", 0.5278, 0.3634, 0.7259], ["Si", 0.5588, 0.2581, 0.1705], ["Si", 0.0191, 0.4339, 0.986], ["Si", 0.385, 0.971, 0.1533], ["N", 0.3155, 0.2103, 0.4229], ["Si", 0.1496, 0.7713, 0.5079], ["Si", 0.3991, 0.7479, 0.5418], ["N", 0.6785, 0.3014, 0.2269], ["Al", 0.8417, 0.8326, 0.2062], ["N", 0.3232, 0.4863, 0.505], ["N", 0.9967, 0.5679, 0.2409], ["N", 0.7139, 0.2156, 0.5998], ["N", 0.4842, 0.0941, 0.4889], ["O", 0.7891, 0.6791, 0.9072], ["N", 0.9766, 0.7389, 0.03], ["N", 0.1282, 0.6312, 0.4426], ["N", 0.0184, 0.772, 0.2669], ["Si", 0.0263, 0.03, 0.5384], ["N", 0.32, 0.4314, 0.7715], ["Si", 0.0065, 0.6506, 0.3635], ["Si", 0.1758, 0.5046, 0.511], ["Si", 0.775, 0.7533, 0.4331], ["Si", 0.7527, 0.5922, 0.6445], ["N", 0.7652, 0.503, 0.2486], ["N", 0.9442, 0.1543, 0.8199], ["N", 0.8177, 0.1118, 0.2614], ["O", 0.8888, 0.609, 0.6801], ["N", 0.9177, 0.3282, 0.2128], ["Al", 0.3251, 0.658, 0.1588], ["Si", 0.8556, 0.0108, 0.3684], ["N", 0.6608, 0.5781, 0.7637], ["Al", 0.3507, 0.5264, 0.6526], ["N", 0.7806, 0.3271, 0.4053], ["N", 0.7962, 0.878, 0.3534], ["Al", 0.6308, 0.2443, 0.7236], ["O", 0.0937, 0.3711, 0.0854], ["N", 0.074, 0.8941, 0.4709], ["N", 0.0964, 0.7475, 0.6423], ["Al", 0.4938, 0.8271, 0.0301], ["Si", 0.4826, 0.4921, 0.2166], ["O", 0.6619, 0.8163, 0.7803], ["Si", 0.8949, 0.4733, 0.1922], ["N", 0.7941, 0.0152, 0.7212], ["N", 0.1778, 0.67, 0.0963], ["Si", 0.6638, 0.7012, 0.8498], ["O", 0.9466, 0.9198, 0.8703], ["O", 0.2827, 0.0115, 0.5147], ["Si", 0.7689, 0.0816, 0.5974], ["O", 0.0312, 0.0072, 0.6749], ["Si", 0.7818, 0.3444, 0.5497], ["Si", 0.9491, 0.716, 0.6112], ["Si", 0.9277, 0.0183, 0.7715], ["O", 0.4688, 0.9728, 0.6806], ["Si", 0.4147, 0.5307, 0.4077], ["N", 0.5562, 0.7108, 0.9487], ["N", 0.3396, 0.686, 0.6601], ["Si", 0.3175, 0.142, 0.95], ["Al", 0.7442, 0.8687, 0.6709], ["N", 0.1122, 0.9302, 0.0295], ["N", 0.8839, 0.9438, 0.1004], ["O", 0.4958, 0.1694, 0.2524], ["Si", 0.684, 0.4073, 0.3273], ["O", 0.512, 0.9609, 0.0913], ["N", 0.2956, 0.0729, 0.0828], ["N", 0.1223, 0.3749, 0.4843], ["N", 0.8788, 0.0553, 0.5029], ["Si", 0.6934, 0.6268, 0.2179]]}, "structure_after_r2scan": {"lattice_angstrom": [[11.938, 0.21, 0.03], [0.21, 11.526, 0.009], [0.03, 0.009, 11.663]], "sites_fractional": [["N", 0.6757, 0.6891, 0.3513], ["N", 0.3739, 0.574, 0.2798], ["Al", 0.6286, 0.6067, 0.4748], ["N", 0.9099, 0.5145, 0.0443], ["O", 0.7231, 0.3371, 0.809], ["Si", 0.3487, 0.1364, 0.5501], ["O", 0.9719, 0.3412, 0.8952], ["O", 0.4925, 0.8428, 0.5198], ["N", 0.5493, 0.4681, 0.3583], ["Si", 0.5303, 0.9704, 0.5581], ["N", 0.3845, 0.9897, 0.3037], ["Si", 0.1453, 0.0666, 0.0429], ["O", 0.4773, 0.6341, 0.496], ["Si", 0.1754, 0.4273, 0.7653], ["O", 0.5709, 0.2202, 0.0406], ["Al", 0.8688, 0.2923, 0.7814], ["N", 0.8965, 0.3347, 0.6325], ["Si", 0.1678, 0.2499, 0.4168], ["Si", 0.9312, 0.058, 0.1722], ["N", 0.9876, 0.0089, 0.2976], ["Si", 0.6177, 0.4443, 0.8093], ["Al", 0.2389, 0.5764, 0.9633], ["Al", 0.2124, 0.8026, 0.0115], ["Al", 0.0395, 0.2954, 0.5903], ["O", 0.2005, 0.9155, 0.2909], ["N", 0.0857, 0.1619, 0.502], ["Si", 0.5149, 0.583, 0.0091], ["N", 0.1683, 0.5384, 0.6671], ["N", 0.0339, 0.1397, 0.1114], ["Si", 0.977, 0.8836, 0.9956], ["Si", 0.4002, 0.3115, 0.775], ["N", 0.57, 0.5922, 0.1479], ["N", 0.4674, 0.3712, 0.1468], ["N", 0.9118, 0.6886, 0.4626], ["N", 0.3888, 0.2669, 0.9211], ["N", 0.1181, 0.3022, 0.7342], ["O", 0.5683, 0.1315, 0.7971], ["N", 0.7805, 0.711, 0.137], ["Si", 0.451, 0.0786, 0.7665], ["Si", 0.0477, 0.6781, 0.1485], ["Si", 0.068, 0.2189, 0.8427], ["Si", 0.8565, 0.6583, 0.0227], ["N", 0.3696, 0.1855, 0.6907], ["Si", 0.8071, 0.2536, 0.2759], ["O", 0.378, 0.0379, 0.8761], ["Si", 0.423, 0.122, 0.3587], ["Si", 0.1981, 0.6816, 0.7195], ["N", 0.7103, 0.7174, 0.567], ["N", 0.7135, 0.4838, 0.5539], ["N", 0.3747, 0.5798, 0.029], ["N", 0.3455, 0.8217, 0.0988], ["O", 0.209, 0.6993, 0.8633], ["N", 0.2872, 0.7982, 0.468], ["O", 0.8835, 0.8297, 0.6444], ["Si", 0.2891, 0.9331, 0.4], ["Si", 0.0709, 0.8972, 0.3233], ["N", 0.5556, 0.4532, 0.9418], ["O", 0.1397, 0.2576, 0.2789], ["O", 0.1281, 0.4851, 0.9024], ["O", 0.668, 0.9723, 0.5621], ["Si", 0.0492, 0.2723, 0.1776], ["N", 0.1714, 0.1563, 0.9246], ["Si", 0.4892, 0.3339, 0.0033], ["N", 0.5257, 0.3651, 0.729], ["Si", 0.563, 0.2565, 0.1759], ["Si", 0.018, 0.4343, 0.9846], ["Si", 0.3747, 0.9677, 0.1537], ["N", 0.3128, 0.2116, 0.4246], ["Si", 0.1496, 0.7729, 0.5102], ["Si", 0.3966, 0.7497, 0.5491], ["N", 0.681, 0.3057, 0.224], ["Al", 0.8474, 0.8336, 0.2035], ["N", 0.3247, 0.4869, 0.5069], ["N", 0.9977, 0.5666, 0.2406], ["N", 0.7076, 0.2175, 0.5943], ["N", 0.4797, 0.0912, 0.4917], ["O", 0.7882, 0.6814, 0.9082], ["N", 0.9767, 0.7347, 0.0276], ["N", 0.1296, 0.6341, 0.4424], ["N", 0.0213, 0.7727, 0.2641], ["Si", 0.0229, 0.033, 0.5335], ["N", 0.3166, 0.4326, 0.7793], ["Si", 0.0093, 0.6514, 0.3624], ["Si", 0.1793, 0.5062, 0.5106], ["Si", 0.7758, 0.754, 0.4322], ["Si", 0.7546, 0.5916, 0.6446], ["N", 0.7667, 0.5071, 0.2513], ["N", 0.9471, 0.1534, 0.8219], ["N", 0.8169, 0.111, 0.2547], ["O", 0.8893, 0.6051, 0.6788], ["N", 0.9189, 0.327, 0.2134], ["Al", 0.323, 0.6615, 0.1583], ["Si", 0.8568, 0.0115, 0.3643], ["N", 0.665, 0.5767, 0.7656], ["Al", 0.3473, 0.5256, 0.6565], ["N", 0.7815, 0.325, 0.4037], ["N", 0.8001, 0.8786, 0.3508], ["Al", 0.6294, 0.2413, 0.7232], ["O", 0.0925, 0.368, 0.083], ["N", 0.0737, 0.8962, 0.4689], ["N", 0.0937, 0.7492, 0.6445], ["Al", 0.4887, 0.8284, 0.0273], ["Si", 0.4862, 0.4969, 0.2191], ["O", 0.6625, 0.8197, 0.7816], ["Si", 0.8952, 0.4752, 0.1944], ["N", 0.7944, 0.0195, 0.7205], ["N", 0.1791, 0.6626, 0.0937], ["Si", 0.6641, 0.7019, 0.8511], ["O", 0.9468, 0.9146, 0.8646], ["O", 0.281, 0.0129, 0.5205], ["Si", 0.7673, 0.0825, 0.5943], ["O", 0.0273, 0.0082, 0.6702], ["Si", 0.7797, 0.3425, 0.5483], ["Si", 0.9488, 0.7134, 0.6103], ["Si", 0.9267, 0.0181, 0.7689], ["O", 0.4724, 0.9684, 0.6851], ["Si", 0.4175, 0.5322, 0.4115], ["N", 0.5547, 0.7104, 0.9462], ["N", 0.3367, 0.6882, 0.6677], ["Si", 0.3157, 0.1426, 0.9525], ["Al", 0.7447, 0.8697, 0.6723], ["N", 0.114, 0.9246, 0.0188], ["N", 0.8893, 0.9437, 0.096], ["O", 0.5036, 0.1693, 0.2622], ["Si", 0.6859, 0.4107, 0.3279], ["O", 0.5012, 0.9607, 0.0945], ["N", 0.2882, 0.073, 0.0836], ["N", 0.1227, 0.3789, 0.4834], ["N", 0.8766, 0.0575, 0.4991], ["Si", 0.6928, 0.6328, 0.2182]]}, "run_times": ["r²SCAN and HSE06 on the channel's crystal in our DFT code (4 atoms): 11 s on 16 vCPUs (Intel Xeon).", "melt, quench and vibrations of the glass with PET-MAD, 6 runs (130 atoms): 995 to 1,104 s each on 4 vCPUs (Intel Xeon).", "r²SCAN relaxation of the glass in our DFT code, 6 runs (130 atoms): 115 to 200 s each on 16 vCPUs (Intel Xeon).", "levels of the glass in our DFT code, once with HSE06 and twice with dielectric-dependent PBE0, 6 runs (130 atoms): 174 to 273 s each on 16 vCPUs (AMD EPYC, Intel Xeon).", "melt and quench of the insulator on the channel with PET-MAD, 10 runs (307 atoms): 1,317 to 4,318 s each on 16 vCPUs (AMD EPYC).", "r²SCAN relaxation of the stack in our DFT code, 10 runs (397 atoms): 263 to 667 s each on 16 vCPUs (AMD EPYC, Intel Xeon)."]}